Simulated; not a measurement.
{"formula": "TiFe4Cu", "space_group": "F-43m", "property": "magnetocrystalline anisotropy and orbital moments", "method": {"name": "r²SCAN with spin–orbit coupling, by second variation with a local stand-in for r²SCAN's exchange–correlation kernel in the spins' response", "program": "dft", "known_error": "We haven't tested its orbital moments against measurements."}, "notes": ["Orbital moments are means over a site's atoms, within atomic spheres, in second variation, and positive where parallel to the atom's spin.", "The finest k-mesh has 512 points, with 54 empty bands and a smearing of 0.1 eV.", "The remaining notes are on the crystal's structure and ground state.", "r²SCAN puts the magnetic metals Cr, Fe and Co too low in energy beside many of their compounds, so one that has been made can seem unstable, most of all where that element is among its competing phases.", "r²SCAN can give a metal moments that are too large, or that the real one lacks, and can choose the wrong order."], "values": {"anisotropy_constant_MJ_per_m3": null, "spin_magnetisation_T": 1.28, "orbital_moments_μB": {"spins along a": {"Ti": -0.025, "Fe": 0.037, "Cu": 0.015}}}, "structure": {"cell": {"a": 6.745}, "sites": [["Ti", "4a", 0, 0, 0], ["Fe", "16e", 0.6257, 0.6257, 0.6257], ["Cu", "4c", 0.25, 0.25, 0.25]], "relaxed_in": "r²SCAN", "starting_structure": "a calculated one from the Alexandria database"}, "ground_state": {"method": "r²SCAN", "program": "dft", "energy_above_hull_meV_per_atom": 146, "magnetic_order": "ferrimagnetic"}, "notes_on_the_results": {"notes": ["Spin–orbit coupling is added to the collinear state by second variation. In r²SCAN the spin moments within atomic spheres are Ti −1.15, Fe 2.57, Cu 0.04 μB.", "The crystal and its order are cubic, so to second order in the coupling no direction is favoured. The fourth-order constant that is left isn't calculated. In a metal it is usually some hundredths of a MJ/m³, but can be much more where an atom has a large orbital moment."]}, "run_times": {"this_property": ["r²SCAN single point with force-theorem magnetic anisotropy (6 atoms, 8×8×8 k-mesh, spin-polarised): 1.9 min on 4 vCPUs (Intel Xeon)."]}}